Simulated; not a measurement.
{"formula": "MoPt", "space_group": "Pmma", "property": "vacancy", "of": {"defect": "Pt vacancy", "ends_as": "Mo on Pt's site, 4.8 Å from a vacancy of Mo", "charge": 0}, "method": {"name": "r²SCAN supercell, relaxed in a fixed cell", "program": "dft", "known_error": "In 25 pure metals the vacancy's energy was 0.3 eV from the measured one on average and up to 1.1 eV off; no alloy or metallic compound was checked, and of magnetic compounds only two oxides, whose O vacancies were 0.3 and 0.9 eV too high."}, "notes": ["Those differ slightly, which adds to the error of any difference between the runs, and can by itself fail a check.", "It is in a supercell of 48 atoms that repeats every 9.6 Å.", "In the compound the chemical potential of Pt is at most its element's, and wherever it is lower, the vacancy costs less by as much.", "The values leave out spin–orbit coupling."], "values": {"formation_energy_with_its_atom_put_in_its_element_eV": 2.78, "the_same_with_no_atom_moved_eV": 3.38, "element_as": "fcc Pt (space group Fm-3m)", "change_of_net_moment_muB": 0.0}, "structure": {"cell": {"a": 4.476, "b": 2.729, "c": 4.952}, "sites": [["Mo", "2e", 0.25, 0, 0.1623], ["Pt", "2f", 0.25, 0.5, 0.6632]], "relaxed_in": "r²SCAN", "starting_structure": "a calculated one from the Materials Project"}, "ground_state": {"method": "r²SCAN", "program": "dft", "energy_above_hull_meV_per_atom": 0, "magnetic_order": "none"}, "notes_on_the_results": {"notes": ["Relaxing moves the nearest atoms: 4 Pt by 0.03 Å outwards on average; 8 Mo by 0.03 Å inwards on average. One Mo atom moves into the empty site and leaves its own, so the defect is an antisite, 4.8 Å from a vacancy of Mo. The distances that shorten by 0.4 Å or more, to under 3.6 Å, are 2 Mo–Mo from 3.88 to 2.67 Å, 2 Mo–Mo from 6.11 to 2.68 Å, 1 Mo–Mo from 5.46 to 2.68 Å, 1 Mo–Mo from 5.65 to 2.91 Å, 1 Mo–Mo from 7.37 to 2.93 Å, 1 Mo–Pt from 7.26 to 2.78 Å and 2 more, which may include new bonds.", "A learned potential (PET-OMat) gave DFT its first guess, and found no other low minimum by pushing the atoms around this vacancy. The potential also relaxed nearby atoms of other elements into the empty site. Only its lowest result was a further starting structure for DFT, with one Mo moved in from 4.8 Å away, though the nearest Mo lies at 2.8 Å. That led to the lowest form. A form with the site still empty could persist behind a barrier, which wasn't calculated. Such a search can miss a still lower form. Also relaxed: the same site from its first guess, 0.40 eV higher (its largest move is Mo's 0.08 Å)."]}, "run_times": {"this_property": ["The learned potential PET-OMat, relaxations of a supercell with a vacancy (47 atoms, 1 defect position): 19 s on 16 vCPUs (Intel Xeon).", "r²SCAN relaxation in a fixed cell (47 atoms, 3×3×3 k-mesh, 5 steps): 2.7 min on 16 vCPUs (AMD EPYC).", "r²SCAN single point, 4 runs (47 atoms): from 36 s (3×3×3 k-mesh) to 4.0 min (6×6×6 k-mesh) on 16 vCPUs (AMD EPYC), summing to 8.5 min.", "r²SCAN single point, 2 runs (4 atoms): 2 s (324 k-points) and 27 s (2,592 k-points) on 4 vCPUs (AMD EPYC).", "r²SCAN relaxation in a fixed cell, 2 runs (3×3×3 k-mesh): 3.3 min (47 atoms, 5 steps) and 5.1 min (48 atoms, 4 steps) on 4 vCPUs (Intel Xeon).", "r²SCAN single point, 2 runs (47 atoms, 3×3×3 k-mesh, spin-polarised): 13 to 18 min each on 4 vCPUs (Intel Xeon).", "r²SCAN single point (47 atoms, 6×6×6 k-mesh): 4.2 min on 16 vCPUs (Intel Xeon).", "Together these used 6.9 vCPU-hours.", "Its runs, timed or not, include those on the perfect crystal, but not any shared ones behind its element's energy.", "Besides those, the learned potential PET-OMat, relaxations with an atom of another element moved into the empty site: 4 min on 16 vCPUs (AMD EPYC), for 64 vacancies at once."]}}